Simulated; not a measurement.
{"formula": "Ba2Pd6BiP", "space_group": "Pmmn", "property": "Bader charges", "method": {"name": "r²SCAN, with Bader's analysis of the density", "program": "our DFT code", "known_error": "In our tests on over 100 crystals, our DFT code's and VASP's mean charges of an element differed by 0.01 e in the median, and by about 0.3 e at most, in perchlorates, where our DFT code's match a calculation with all the electrons."}, "notes": ["Sites are numbered by element in the order of the structure's list, and are given only where an element's atoms differ by 0.05 e or more.", "A Bader charge is not an oxidation state: in a salt it's usually smaller, and in an alloy it also counts how the atoms share the space.", "Our own script averages the atoms' charges, and gives any maximum of the density on a bond between two like atoms of a non-metal or metalloid to those atoms.", "Electrons between the atoms, as in an electride, count as an atom's unless the density has a maximum there.", "The values leave out spin–orbit coupling."], "values": {"mean_charges_e": {"Ba": 1.33, "Pd": -0.42, "Bi": -0.1, "P": -0.04}, "charges_of_unlike_sites_e": {"Pd1": -0.37, "Pd2": -0.36, "Pd3": -0.52}, "mean_basin_volumes_Å3": {"Ba": 25.9, "Pd": 22.2, "Bi": 27.5, "P": 13.3}}, "structure": {"origin_choice": 2, "cell": {"a": 6.749, "b": 9.094, "c": 7.357}, "sites": [["Ba", "4e", 0.25, 0.5243, 0.2158], ["Pd", "4e", 0.25, 0.5018, 0.6576], ["Pd", "4f", 0.0465, 0.25, 0.5179], ["Pd", "4f", 0.5438, 0.25, 0.119], ["Bi", "2a", 0.25, 0.25, 0.8613], ["P", "2b", 0.25, 0.75, 0.6271]], "relaxed_in": "r²SCAN", "starting_structure": "a calculated one from the Alexandria database"}, "ground_state": {"method": "r²SCAN", "program": "our DFT code", "energy_above_hull_meV_per_atom": 32, "magnetic_order": "none"}, "run_times": {"this_property": ["Our DFT code, r²SCAN single point with Bader charges (20 atoms, 200 k-points): 35 s on 16 vCPUs (Intel Xeon)."]}}